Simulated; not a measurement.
{"formula": "Tl2Cr3O12", "space_group": "Pbcn", "property": "electric field gradients and quadrupole couplings", "method": {"name": "r²SCAN", "program": "dft", "known_error": "In our tests on 74 crystals, 83 quadrupole couplings of various elements lay typically 10% from the measured ones, and within 25% four times in five, though small ones can be far off."}, "notes": ["The gradients are for atoms at rest. Vzz is the tensor's principal value of largest size. A coupling is the size of eQVzz/h, for the isotope's tabulated quadrupole moment Q (Stone, IAEA, INDC(NDS)-0833, 2021). A site's number counts its element's sites in the structure's order.", "Spin–orbit coupling is left out, which can move the gradients at and beside Tl. In our tests it moved some heavy elements' by next to nothing, and Bi's in Bi₂Se₃ by over half.", "We haven't compared a gradient at Tl with measurement, so the known error doesn't cover it.", "The remaining notes are on the crystal's structure and ground state.", "The gap in r²SCAN is typically 20 to 30% too narrow, by our tests."], "caution": "Some of these results are doubtful; see the notes after them.", "values": {"sites": {"Tl": {"Vzz_1e21_V_per_m2": -4.71, "asymmetry": 0.51}, "Cr1": {"Vzz_1e21_V_per_m2": 1.21, "asymmetry": 0.2, "isotope": "53Cr", "quadrupole_coupling_size_MHz": 4.39, "highest_NQR_line_MHz": 2.21}, "Cr2": {"Vzz_1e21_V_per_m2": 1.16, "asymmetry": 0.84, "isotope": "53Cr", "quadrupole_coupling_size_MHz": 4.19, "highest_NQR_line_MHz": 2.33}, "O1": {"Vzz_1e21_V_per_m2": 6.82, "asymmetry": 0.37, "Vzz_axis": "at 26° to its shortest bond (to Cr)", "isotope": "17O", "quadrupole_coupling_size_MHz": 4.22, "highest_NQR_line_MHz": 1.23}, "O2": {"Vzz_1e21_V_per_m2": 5.38, "asymmetry": 0.41, "Vzz_axis": "at 26° to its shortest bond (to Cr)", "isotope": "17O", "quadrupole_coupling_size_MHz": 3.33, "highest_NQR_line_MHz": 0.97}, "O3": {"Vzz_1e21_V_per_m2": -6.78, "asymmetry": 0.57, "Vzz_axis": "at 82° to its shortest bond (to Cr)", "isotope": "17O", "quadrupole_coupling_size_MHz": 4.2, "highest_NQR_line_MHz": 1.19}, "O4": {"Vzz_1e21_V_per_m2": 4.86, "asymmetry": 0.62, "Vzz_axis": "at 21° to its shortest bond (to Cr)", "isotope": "17O", "quadrupole_coupling_size_MHz": 3.01, "highest_NQR_line_MHz": 0.847}, "O5": {"Vzz_1e21_V_per_m2": 5.79, "asymmetry": 0.47, "Vzz_axis": "at 24° to its shortest bond (to Cr)", "isotope": "17O", "quadrupole_coupling_size_MHz": 3.59, "highest_NQR_line_MHz": 1.03}, "O6": {"Vzz_1e21_V_per_m2": 1.42, "asymmetry": 0.8, "Vzz_axis": "at 60° to its shortest bond (to Cr)", "isotope": "17O", "quadrupole_coupling_size_MHz": 0.878, "highest_NQR_line_MHz": 0.24}}}, "structure": {"cell": {"a": 12.932, "b": 8.74, "c": 8.787}, "sites": [["Tl", "8d", 0.0931, 0.2472, 0.1034], ["Cr", "4c", 0, 0.6075, 0.25], ["Cr", "8d", 0.1679, 0.1168, 0.4701], ["O", "8d", 0.072, 0.2811, 0.8577], ["O", "8d", 0.0735, 0.5, 0.6431], ["O", "8d", 0.0834, 0.2218, 0.3583], ["O", "8d", 0.0996, 0.0056, 0.583], ["O", "8d", 0.2386, 0.2326, 0.5765], ["O", "8d", 0.2392, 0.0179, 0.3652]], "relaxed_in": "r²SCAN", "starting_structure": "a measured one from the Crystallography Open Database"}, "ground_state": {"method": "r²SCAN", "program": "dft", "energy_above_hull_meV_per_atom": 15, "magnetic_order": "none"}, "notes_on_the_results": {"notes": ["By Löwdin's projections, O1's p orbital along the axis of Vzz holds 1.46 electrons, and the two across it 1.63 each on average; O3's p orbital along the axis of Vzz holds 1.73 electrons, and the two across it 1.57 each on average; O5's p orbital along the axis of Vzz holds 1.48 electrons, and the two across it 1.62 each on average. These counts move charge from anions to cations, so they compare only between sites with like neighbours, and to about 0.03 electron. In our tests an imbalance of under 0.2 electron followed the gradient poorly.", "Where the asymmetry is near 1, Vzz's sign and axis say little."]}, "run_times": {"this_property": ["r²SCAN single point with electric field gradients (68 atoms, 36 k-points): 58 s on 16 vCPUs (Intel Xeon).", "r²SCAN single point (68 atoms, 36 k-points): 60 s on 16 vCPUs (Intel Xeon).", "Together these used 31 vCPU-minutes."]}}